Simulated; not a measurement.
{"film": "amorphous InGaZnO₄ (cooled at 270 K/ps)", "defect": "one added H", "method": "Plane-wave PAW DFT in VASP 6.6.1, with the potentials In_d, Ga_d_GW, Zn, O and H, at 450 eV, in a periodic amorphous cell of about 72 metal atoms, made self-consistent at the one k-point (¼, ¼, ¼). Each run begins with a rough one in PBEsol, which in a charged cell gives a BRMIX warning, as it starts from neutral atoms. Every run is a single point at a structure that r²SCAN relaxed in our DFT code, in a cell that a learned potential had quenched. A defect's structure is a minimum from a search about one site. It needn't be the lowest there, nor its charge the stable one. The cell has one defect for about 100 O, and a uniform background cancels any charge. Its O are matched to the perfect film's by the least movement, which also names any vacant site, and a distance from the defect is from the nearest of that site and its H. r²SCAN and LAK are meta-GGAs, and HSE06 is a screened hybrid. A quadrupole coupling, as NMR sees it, is C_Q = eQV_zz/h, where V_zz is the largest principal value in size of the electric field gradient at the nucleus, with the atoms at rest and no spin. η is that tensor's asymmetry, from 0 to 1, and near 1 the sign of C_Q means little. Q is 2.85783 for ²H, −25.58 for ¹⁷O, 772 for ¹¹⁵In, 107 for ⁷¹Ga and 122 for ⁶⁷Zn, in mb (Pyykkö, Mol. Phys. 116, 1328, 2018), the last good to 8%. The cores are frozen, so their polarisation is left out. The atoms described are any H, any hydroxyl's O, the nearest metal to any H on metal and, where electrons are trapped, the nearby metal or pair of metals whose spheres gain most s electrons in r²SCAN. Beside an H, those must also match the metals that hold the electrons in our DFT code. If that leaves no O or no metal, the most changed one is added, which is that within 4 Å whose 1s level the defect moves most, up or down. In, Ga and Zn count as bonded to O within 2.65, 2.35 and 2.5 Å, and to H within 2.45, 2.2 and 2.25, and H to O within 1.3.", "film's_making": "The film is modelled by 8 cubic, periodic and stoichiometric cells of 168 atoms, with no surface and no hydrogen of their own. A learned potential cooled each from a melt, at 270 K/ps from 1,900 to 700 K, at no pressure. r²SCAN relaxed the cells to zero pressure, though a cube keeps a shear stress of about 1 GPa, and aged them: it put a vacancy (neutral, and +2) or a proton at each O, or a hydride beside each metal atom, relaxed, undid that and relaxed again, and kept any form that was over 0.04 eV lower with no O–O or metal–metal bond. A wider search can still find lower ones. A sputtered or ALD film isn't made so, and its structure may differ.", "known_errors": "Against PySCF's r²SCAN with all electrons in 11 small molecules, the gradients at In, Ga and Zn were on average 10 to 12% too small with the usual potentials, and 2 to 4% with semicore ones, which free the next s and p shells. With either they were about 4% too small at O, and 3% too large at H. In four cells of amorphous InGaZnO₄, semicore potentials raised In's by 10%, Ga's by 9% and Zn's by 4%. No value here is corrected for that. In five defects' cells with the usual potentials, a cutoff of 600 eV or four k-points moved an element's in r²SCAN by under 1% on average. No larger cell was tried, and no second code has repeated a film.", "lab_check": "Against seven measured couplings of Zn, Ga and O in crystalline oxides and hydroxides, r²SCAN's median miss was 20%, which misses our bar of 15%, LAK's 20% and HSE06's 18%. r²SCAN's were 20 to 26% too small at three Ga, 43% at the one Zn, and up to 17% too large at three O. With semicore potentials, which we tried afterwards, its median miss was 18%. We found none at In or H, or in a film.", "series": "Quadrupole couplings: added H atoms in amorphous InGaZnO₄ (cooled at 270 K/ps)", "cell": {"name": "cell 3, site 91", "atoms_with_no_defect": "In24 Ga24 Zn24 O96", "side_Å": 13.01, "film's_density_g/cm³": 5.75}, "charge": "+1", "hydrogen_is": "a hydroxyl", "atoms_within_4_Å_of_the_defect_or_described_below,_by_their_numbers_in_this_cell,_xyz_in_Å": "H 168: 0.00 0.00 0.00; O 118: 0.01 0.53 -0.87; O 151: 0.13 -1.07 1.12; Ga 25: -0.58 -0.71 -2.14; Zn 51: 1.71 -1.84 0.14; O 72: 0.47 -2.10 -1.61; Zn 59: 0.56 -0.11 2.66; In 7: 1.60 1.92 -1.18; O 75: -2.90 -0.29 0.88; O 158: 1.72 1.39 2.17; O 104: -2.45 1.89 -1.07; O 157: 3.13 0.97 -0.09; O 91: -2.37 -1.23 -2.14; O 148: 0.03 3.46 0.03; In 15: -0.66 -2.94 1.73; Ga 37: -3.05 -1.61 -0.44; O 99: 2.90 -1.27 1.68; Ga 31: -1.13 3.12 -1.39; Ga 30: -3.29 1.49 0.49; O 141: -2.01 -3.09 -0.04; O 139: 0.14 2.65 -2.69; O 78: -0.03 -0.24 -3.84; O 115: 0.85 -3.74 0.47; Ga 43: 3.43 0.52 1.72; O 156: 3.22 -1.83 -1.33; O 113: -2.56 2.43 1.87", "about_this_form": ["The film doesn't go back once this defect is undone, so its changes include a lasting rearrangement."], "nuclei": [{"nucleus": "²H of atom 168", "is": "a hydroxyl's H", "neighbours_(and_how_many_O_each_metal_has)": "nearest O at 1.022 and 1.55 Å; its O has Ga at 1.87 Å (4 O), In at 2.14 Å (6 O)", "C_Q_MHz": {"r²SCAN": 0.148, "LAK": 0.145, "HSE06": 0.148}, "η": {"r²SCAN": 0.13, "LAK": 0.13, "HSE06": 0.13}}, {"nucleus": "¹⁷O of atom 118", "is": "a hydroxyl's O", "neighbours_(and_how_many_O_each_metal_has)": "Ga at 1.87 Å (4 O), In at 2.14 Å (6 O); H at 1.022 Å", "from_the_defect_Å": 1.02, "in_the_perfect_film": "Ga at 1.82 Å (4 O), In at 2.02 Å (6 O), Zn at 2.06 Å (5 O)", "moved_from_there_Å": 0.58, "in_the_perfect_film_in_r²SCAN": {"C_Q_MHz": -4.87, "η": 0.89}, "C_Q_MHz": {"r²SCAN": 6.4, "LAK": 6.24, "HSE06": 6.53}, "η": {"r²SCAN": 0.23, "LAK": 0.32, "HSE06": 0.21}}, {"nucleus": "¹¹⁵In of atom 7", "is": "the most changed metal within 4 Å", "neighbours": "O at 2.09, 2.10, 2.14, 2.23, 2.26 and 2.51 Å; nearest metal Ga at 2.99 Å", "from_the_defect_Å": 2.77, "in_the_perfect_film": "O at 2.02, 2.08, 2.13, 2.25, 2.31 and 2.45 Å; nearest metal Ga at 2.99 Å", "moved_from_there_Å": 0.06, "in_the_perfect_film_in_r²SCAN": {"C_Q_MHz": 357, "η": 0.82}, "C_Q_MHz": {"r²SCAN": 288, "LAK": 283, "HSE06": 300}, "η": {"r²SCAN": 0.24, "LAK": 0.25, "HSE06": 0.24}}], "other_atoms_within_4_Å": {"columns": "the atom (and its neighbours), its distance from the defect in Å, C_Q in MHz in the perfect film in r²SCAN, the same here in r²SCAN, LAK and HSE06, and η here in r²SCAN", "rows": ["O 151 (InZn2) 1.55 4.09 2.81 2.61 2.93 0.36", "Ga 25 (4 O) 2.33 -16.2 6.6 6.6 6.7 0.89", "Zn 51 (5 O) 2.52 23.9 24.0 24.4 24.0 0.12", "O 72 (GaZn3) 2.69 2.03 -2.31 -2.18 -2.44 0.85", "Zn 59 (3 O) 2.72 47.3 48.8 49.8 49.5 0.37", "O 75 (InGa2) 3.05 5.64 5.56 5.22 5.75 0.12", "O 158 (Ga2Zn) 3.10 5.12 5.06 4.78 5.20 0.48", "O 104 (Ga2Zn) 3.28 5.04 5.98 5.63 6.13 0.63", "O 157 (InGa2) 3.28 3.87 4.42 4.12 4.63 0.15", "O 91 (Ga2Zn) 3.42 5.58 5.48 5.29 5.58 0.21", "O 148 (InGaZn2) 3.46 2.47 2.43 2.23 2.53 0.48", "In 15 (6 O) 3.47 234 202 200 213 0.44", "Ga 37 (4 O) 3.48 -15.5 -16.3 -16.1 -16.7 0.52", "O 99 (InGaZn) 3.59 4.36 4.12 3.80 4.33 0.66", "Ga 31 (4 O) 3.60 8.4 8.4 8.4 8.8 0.66", "Ga 30 (4 O) 3.65 9.4 10.4 10.5 11.1 0.16", "O 141 (InGaZn2) 3.69 2.76 2.90 2.69 3.05 0.46", "O 139 (In3Ga) 3.78 2.68 2.59 2.44 2.67 0.76", "O 78 (InGaZn2) 3.85 -2.05 -2.28 -2.20 -2.37 0.81", "O 115 (In2Zn2) 3.87 -2.33 -1.89 -1.68 -2.14 0.11", "Ga 43 (5 O) 3.87 11.6 -13.2 -13.3 -13.6 0.52", "O 156 (GaZn3) 3.93 -3.08 -2.80 -2.74 -2.89 0.47", "O 113 (InGaZn) 4.00 6.01 5.95 5.48 6.19 0.34"]}, "run_times": ["r²SCAN ground state, with core levels and field gradients, in VASP, 2 runs (168 to 169 atoms): 626 to 951 s each on 16 vCPUs (AMD EPYC).", "LAK ground state, with core levels and field gradients, in VASP (169 atoms): 940 s on 16 vCPUs (AMD EPYC).", "HSE06 ground state, with core levels and field gradients, in VASP (169 atoms): 3,361 s on 16 vCPUs (AMD EPYC)."]}